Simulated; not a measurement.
{"formula": "HoSe", "space_group": "Fm-3m", "property": "surface energy and work function", "of": {"face": "(1 1 1)", "terminations": ["Se, with Ho at 1.65 Å beneath it as cut", "Ho, with Se at 1.65 Å beneath it as cut"]}, "method": {"name": "r²SCAN on a slab", "program": "our DFT code", "known_error": "In our r²SCAN tests, work functions were 0.2 eV too low on average and up to 0.7 (37 faces of 16 crystals), and five elements' mean surface energies within 21% of measurement; compounds' are untested."}, "notes": ["The surface stress is rough: in our test on one face of a metal, it went from 0.8 to 1.9 N/m with the mesh and the thickness.", "The cut breaks 21.3 Ho–Se (2.85 Å) bonds per nm², for the two new faces together.", "The slab's two sides differ, so its energy and stress are their means, and any pair of numbers is in the order of the terminations.", "The slab is bare and stoichiometric. A learned potential (PET-OMat) chose its cut and starting positions, from which r²SCAN relaxed it, with its middle held. A reconstruction may have been missed, and no other thickness was tried.", "The remaining notes are on the crystal's structure and ground state.", "A real form can lie above another if it is made at high pressure or temperature. DFT can also misrank two forms, as r²SCAN puts rutile above anatase, and hcp Co above bcc.", "Ho is calculated as trivalent, with its 4f electrons held in the core, so their moment and levels are left out. Its PAW file is pslibrary's, regenerated with an added f projector that was set by agreement with VASP."], "caution": "The crystal's structure or ground state is in some doubt; see the notes after the results.", "values": {"mean_surface_energy_J_per_m2": 1.04, "work_function_eV": [4.92, 3.82], "mean_tensile_surface_stress_averaged_over_directions_N_per_m": 0.8, "outer_atoms_move_out_from_slab_middle_A": [{"Se": 0.05}, {"Ho": -0.03}]}, "structure": {"cell": {"a": 5.701}, "sites": [["Ho", "4a", 0, 0, 0], ["Se", "4b", 0.5, 0.5, 0.5]], "relaxed_in": "r²SCAN", "starting_structure": "a measured one from the Crystallography Open Database", "slab": {"atoms": 10, "thickness_A": 16.5, "surface_cell": {"a": 4.03, "b": 4.03, "gamma": 120.0}}}, "ground_state": {"method": "r²SCAN", "program": "our DFT code", "energy_above_hull_meV_per_atom": 7, "magnetic_order_without_4f_moments": "none"}, "notes_on_the_results": {"notes": ["Another cut of this face gives 0.97 J/m².", "The remaining notes are on the crystal's structure and ground state.", "The crystal lies 7 meV per atom above another structure of this formula, one from OQMD in space group P6_3/mmc."]}, "run_times": {"this_property": ["The learned potential PET-OMat, first guess at the structure, which DFT may not use (2 atoms): 8 s on 4 vCPUs (Intel Xeon).", "The learned potential PET-OMat, screening and relaxations of candidate slabs, 3 runs (at most 112 atoms): from 22 s (1 face) to 43 s (7 faces) on 16 vCPUs, summing to 99 s.", "Our DFT code, r²SCAN relaxation in a fixed cell, 5 runs (cell with vacuum): from 11 s (10 atoms, 81 k-points, 5 steps) to 61 s (32 atoms, 35 k-points, 7 steps) on 16 vCPUs (AMD EPYC), summing to 2.6 min.", "Our DFT code, r²SCAN single point, 7 runs: from 25 s (2 atoms, 4,508 k-points) to 68 s (4 atoms, 2,240 k-points) on 4 vCPUs (AMD EPYC), summing to 5.1 min.", "Our DFT code, r²SCAN single point, 3 runs (cell with vacuum): from 26 s (16 atoms, 140 k-points) to 56 s (32 atoms, 70 k-points) on 16 vCPUs, summing to 1.9 min.", "Together these used 2.0 vCPU-hours.", "These runs were for 5 cuts of its faces together."]}}